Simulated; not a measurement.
{"formula": "Mg2GaVN4", "space_group": "Pmn2_1", "property": "effective masses", "method": {"name": "r²SCAN without spin–orbit coupling or phonons, as the bare bands' conductivity masses, averaged over each edge's carriers at 300 K", "program": "The DFT code and BoltzTraP2 26.3.1"}, "notes": ["A carrier's mass is the harmonic mean over directions.", "The distance to the next band is the least at one k-point, among the states within 0.1 eV of the edge.", "Coordinates of k are in the reciprocal axes of the conventional cell.", "The remaining notes are on the crystal's structure and ground state.", "The gap in r²SCAN is typically 20 to 30% too narrow, by our tests."], "caution": "Some of these results are doubtful; see the notes after them.", "structure": {"cell": {"a": 6.43, "b": 5.715, "c": 5.151}, "sites": [["Mg", "4b", 0.2495, 0.1711, 0], ["Ga", "2a", 0, 0.3408, 0.4946], ["V", "2a", 0, 0.6642, 0.9921], ["N", "2a", 0, 0.3711, 0.1166], ["N", "2a", 0, 0.6503, 0.6464], ["N", "4b", 0.2395, 0.8167, 0.0913]], "relaxed_in": "r²SCAN", "starting_structure": "a calculated one from the Alexandria database"}, "values": {"electron_mass_mₑ": 3.7, "electron_masses_by_direction_mₑ": {"along c": 2.5, "along a": 3.1, "along b": 11}, "electron_density_of_states_mass_mₑ": 8.7, "effective_density_of_conduction_states_at_300_K_per_cm3": 6.4e+20, "conduction_bottom_at": "zone-boundary point k = (0, 0.5, 0)", "distance_to_the_next_conduction_band_eV": 0.0, "hole_mass_mₑ": 1.7, "hole_masses_by_direction_mₑ": {"along a": 1.5, "along c": 1.5, "along b": 2.3}, "hole_density_of_states_mass_mₑ": 2.7, "effective_density_of_valence_states_at_300_K_per_cm3": 1.1e+20, "valence_top_at": "near k = (0, 0, 0.35)", "distance_to_the_next_valence_band_eV": 0.0}, "ground_state": {"method": "r²SCAN", "program": "dft", "energy_above_hull_meV_per_atom": 31, "magnetic_order": "none"}, "notes_on_the_results": {"on_the_method": {"known_error": "We have no test on bands as narrow as its electrons', whose masses depend strongly on the functional, and whose real carriers often hop as small polarons, while in our tests the holes' masses of nine semiconductors were 13% off HSE06's."}}, "run_times": {"this_property": ["r²SCAN single point with band energies, 2 runs (16 atoms, 48 k-points): 15 s (bands at 1 k-point) and 24 s (bands at 63 k-points) on 4 vCPUs (AMD EPYC).", "r²SCAN single point with band energies, 5 runs (16 atoms, 48 k-points): from 16 s (bands at 274 k-points) to 24 s (bands at 320 k-points) on 16 vCPUs (AMD EPYC), summing to 93 s.", "BoltzTraP2, band interpolation and Boltzmann transport (16 atoms, 8 bands, 690 irreducible k-points): 27 s on 4 vCPUs (AMD EPYC).", "Together these used 29 vCPU-minutes."]}}